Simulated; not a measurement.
{"formula": "Sr5Pd2Au", "space_group": "I4/mcm", "property": "Mössbauer parameters", "of": {"nucleus": "197Au"}, "method": {"name": "r²SCAN", "program": "dft", "known_error": "Those of linear gold(I) were 11 to 38% too small, and those of square-planar gold(III) up to 1.9 mm/s off, most of all where the measured one is near zero."}, "notes": ["Spin–orbit coupling is left out, which can move the gradients at and beside Au. In our tests it moved some heavy elements' by next to nothing, and Bi's in Bi₂Se₃ by over half.", "The line was fitted to shifts from −1.47 to +2.45 mm/s, so one outside that range may be further off."], "values": {"sites": {"Au": {"isomer_shift_mm_per_s": null, "quadrupole_splitting_mm_per_s": -1.72, "Vzz_1e21_V_per_m2": -16.2, "asymmetry": 0, "Vzz_axis": "along c (towards a neighbouring Sr)"}}}, "structure": {"cell": {"a": 8.14, "c": 15.428}, "sites": [["Sr", "4c", 0, 0, 0], ["Sr", "16l", 0.1716, 0.6716, 0.1388], ["Pd", "8h", 0.3791, 0.8791, 0], ["Au", "4a", 0, 0, 0.25]], "relaxed_in": "r²SCAN", "starting_structure": "a calculated one from the Alexandria database"}, "ground_state": {"method": "r²SCAN", "program": "dft", "energy_above_hull_meV_per_atom": 10, "magnetic_order": "none"}, "notes_on_the_results": {"notes": ["The parameters are for atoms at rest. Velocities are for the γ ray of 77.3 keV. The splitting has the sign of eQVzz, for the ground level's tabulated quadrupole moment Q of +547 mb (Stone, IAEA, INDC(NDS)-0833, 2021).", "At Au the isomer shift comes out as +5.70 mm/s.", "By Löwdin's projections in the DFT code, Au's d orbitals hold 9.71 electrons, and dxy + dx²−y² − (dxz + dyz)/2 − dz² is 0.00, with z along the axis of Vzz. These counts move charge from anions to cations, so they compare only between sites with like neighbours, and to about 0.03 electron. A positive imbalance makes Vzz more positive, but uneven p orbitals, which aren't counted, often outweigh it.", "The isomer shift is against a source in Pt, from the density at the nucleus by a straight line that is fitted to the measured shifts of 12 sites. It misses those by nearly a fifth of their range, so the shift isn't given as a value."]}, "run_times": {"this_property": ["r²SCAN single point with electric field gradients (16 atoms, 432 k-points): 2.7 min on 4 vCPUs (Intel Xeon).", "r²SCAN single point with electric field gradients on a coarser k-mesh as a check (16 atoms, 200 k-points): 64 s on 4 vCPUs (Intel Xeon).", "r²SCAN single point (16 atoms, 200 k-points): 14 s on 16 vCPUs (AMD EPYC).", "Together these used 19 vCPU-minutes."]}}